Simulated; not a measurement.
{"formula": "WO3", "space_group": "P2_1/c", "property": "a dopant's or impurity's charge states, levels and formation energy", "of": {"defect": "Si on O's site", "site": ["O", "4e", 0.2482, 0.1853, 0.494]}, "series": ["Guests on O's site in WO3 (P2_1/c)", "Si on O's site in different crystals"], "results": {"r²SCAN": {"method": {"name": "r²SCAN supercell at one k-point, searched from several starting structures in PBEsol, corrected for its size, and set against HSE06's band edges", "program": "VASP 6.6.1 for the supercells and the alignment of the band edges, and our DFT code for the host's permittivities, gap in HSE06 and competing phases, with our own scripts for the search, the relaxations and the size correction", "known_error": "As it's run here, against 16 measured levels of s and p elements on a site (12 in Si or Ge), this method was 0.09 eV off on average, or 7% of the gap (34% at worst), where guessing mid-gap is 31% off. That passed our mark. It gave no value for 2 more. The tests of the method as it's run here weren't blind: the calculation, and our rules for which values count, were refined after results on those cases had been seen, though nothing was fitted to them. Formation energies were checked only for 8 interstitial 3d metals in Si, and were 0.43 eV (16%) from measured ones on average, and mostly too low.", "formation_energies": "They are VASP's, and aren't shifted to our DFT code's, since no repeat in that code gave one. Only one of the host's elements is set by our DFT code's formation energy of the host. VASP's PAW files here are lighter, and on 247 binary compounds such files' formation energies differed from our DFT code's by 2% on average, but by up to 0.6 eV an ion in oxides."}, "values": {"stable_charges": null, "transition_levels": null, "formation_energy_with_fermi_level_at_valence_band_top_eV": null, "formation_energy_with_fermi_level_in_mid_gap_eV": null}}, "HSE06": {"method": {"name": "HSE06 supercell at one k-point, with the atoms relaxed from where r²SCAN left them after a search in PBEsol, and corrected for its size", "program": "Our DFT code, after the semilocal runs in VASP 6.6.1, with our own scripts for the search, the relaxations and the size correction", "known_error": "As it's run here, against 18 measured levels of s and p elements on a site (13 in Si or Ge), this method was 0.08 eV off on average, or 9% of the gap (36% at worst), and mostly too high, where guessing mid-gap is 32% off. That passed our mark. The tests of the method as it's run here weren't blind: the calculation, and our rules for which values count, were refined after results on those cases had been seen, though nothing was fitted to them."}, "values": {"stable_charges": null, "transition_levels": null}}, "DD-RSH-CAM": {"method": {"name": "DD-RSH-CAM supercell at one k-point, with the atoms relaxed from where r²SCAN left them after a search in PBEsol, and corrected for its size", "program": "Our DFT code, after the semilocal runs in VASP 6.6.1, with our own scripts for the search, the relaxations and the size correction", "known_error": "As it's run here, against 16 measured levels of s and p elements on a site (13 in Si or Ge), this method was 0.10 eV off on average, or 10% of the gap (42% at worst), and mostly too high, where guessing mid-gap is 31% off. That passed our mark. It gave no value for 2 more. The tests of the method as it's run here weren't blind: the calculation, and our rules for which values count, were refined after results on those cases had been seen, though nothing was fitted to them."}, "values": {"stable_charges": null, "transition_levels": null}}}, "agreement": "No functional gave this defect settled charges or levels, so there are none to compare.", "explaining_quantities": {"about": "These are for the first supercell, and the charges that came out stable, except those whose energy is only an estimate. Each functional relaxes from the last one's structure, and stops once it's predicted to gain under 8 meV more (16 in r²SCAN, after its first step), so distances may be a few hundredths of an Å off its own minimum, or still the last one's. One k-point can split bonds that should be equal, by as much as 6% for a soft centre in a narrow gap, and so a splitting of that size doesn't show a real distortion. A guest's move off its site may be false too. Orbitals are Kohn–Sham ones at the supercell's one k-point, which misses the band edges, and count from that functional's own valence-band top with no correction for the cell's charge, so they aren't transition levels. The nearest atoms needn't all be bonded.", "host_band_edges_on_r²SCAN's_structure_with_the_mean_potentials_aligned": {"r²SCAN": {"valence_band_top_eV": 0.0, "conduction_band_bottom_eV": 2.1}, "HSE06": {"valence_band_top_eV": -0.67, "conduction_band_bottom_eV": 2.43}}, "r²SCAN": {"moments_and_shares": "within VASP's atomic spheres", "nearest_atoms_of_the_replaced_atom_Å": {"W": [1.76, 2.18]}, "by_charge": {"+4": {"is_settled": false, "nearest_atoms_Å": {"O": [1.62, 1.68, 1.71]}, "guest_off_its_site_Å": 1.53, "largest_move_of_a_host_atom_Å": 0.57, "the_cell's_moment_μB": 0, "highest_filled_orbital": {"eV": 0.84, "percent_on_the_guest": 11}, "lowest_empty_orbital": {"eV": 2.2, "percent_on_the_guest": 0}}}}, "HSE06": {"moments_and_shares": "Hirshfeld's and Voronoi's, in our DFT code", "nearest_atoms_of_the_replaced_atom_Å": {"W": [1.74]}, "by_charge": {"+4": {"is_settled": false, "nearest_atoms_Å": {"O": [1.62, 1.68, 1.69]}, "guest_off_its_site_Å": 1.47, "largest_move_of_a_host_atom_Å": 0.64, "the_cell's_moment_μB": 0, "highest_filled_orbital": {"eV": 1.13, "percent_on_the_guest": 24}, "lowest_empty_orbital": {"eV": 3.23, "percent_on_the_guest": 0}}, "+3": {"is_settled": false, "nearest_atoms_Å": {"O": [1.62, 1.67, 1.69]}, "guest_off_its_site_Å": 1.42, "largest_move_of_a_host_atom_Å": 0.68, "the_cell's_moment_μB": 1, "moment_on_the_guest_μB": 0.0, "highest_filled_orbital": {"eV": 2.55, "percent_on_the_guest": 0}, "lowest_empty_orbital": {"eV": 3.35, "percent_on_the_guest": 0}}}}, "DD-RSH-CAM": {"moments_and_shares": "Hirshfeld's and Voronoi's, in our DFT code", "nearest_atoms_of_the_replaced_atom_Å": {"W": [1.73]}, "by_charge": {"+4": {"is_settled": false, "nearest_atoms_Å": {"O": [1.61, 1.66, 1.68]}, "guest_off_its_site_Å": 1.42, "largest_move_of_a_host_atom_Å": 0.71, "the_cell's_moment_μB": 0, "highest_filled_orbital": {"eV": 1.34, "percent_on_the_guest": 25}, "lowest_empty_orbital": {"eV": 3.96, "percent_on_the_guest": 0}}, "+3": {"is_settled": false, "nearest_atoms_Å": {"O": [1.61, 1.65, 1.67]}, "guest_off_its_site_Å": 1.36, "largest_move_of_a_host_atom_Å": 0.75, "the_cell's_moment_μB": 1, "moment_on_the_guest_μB": 0.0, "highest_filled_orbital": {"eV": 2.73, "percent_on_the_guest": 0}, "lowest_empty_orbital": {"eV": 4.11, "percent_on_the_guest": 0}}}}}, "structure": {"host": {"relaxed_in": "r²SCAN", "relaxed_by": "our DFT code", "cell": {"a": 5.285, "b": 5.195, "c": 7.74, "beta": 91.36}, "sites": [["W", "4e", 0.2458, 0.2352, 0.2141], ["O", "4e", 0.0393, 0.5369, 0.2825], ["O", "4e", 0.2482, 0.1853, 0.494], ["O", "4e", 0.469, 0.5314, 0.7175]], "starting_structure": "a calculated one from the Materials Project"}, "defect_in_r²SCAN": {"supercell_vectors_Å": [[0.0, -10.39, 0.0], [10.571, 0.0, 0.012], [5.093, -5.195, 7.743]], "the_16_nearest_atoms_from_the_guest_by_charge_Å": {"+4, not settled": [["O", 0.65, 0.59, 1.37], ["O", 1.12, -0.11, -1.25], ["O", -1.22, 0.25, -1.17], ["W", -0.4, -1.37, 2.08], ["O", -1.9, -0.11, 1.68], ["W", -0.24, -1.24, -2.38], ["O", 2.46, 1.92, -0.02], ["O", 1.14, -2.25, 2.09], ["W", 2.51, 1.56, -1.72], ["O", 0.88, 2.53, -2.16], ["W", 2.23, 1.6, 2.19], ["O", -3.08, 1.73, 0.03], ["O", 0.9, -2.58, -2.28], ["O", -1.49, 2.53, 2.07], ["O", -1.76, -2.18, -2.26], ["O", 3.29, -0.03, 1.65]]}}}, "notes": {"on all the methods": ["Charges from +4 to −2 were calculated, in a supercell of 64 atoms whose images lie 10.4 Å apart. There, at one mean-value k-point, away from Γ, VASP relaxed 183 defect structures with PBEsol, and then, with r²SCAN, the best at each charge that the defect held. A relaxation stops, often at its first step in the second functional, once it is predicted to gain under 4 meV more in the first or 8 meV in the second (16 after its first step), and that gain is counted. One that runs out of steps may have up to 50 meV left. The size correction (after Kumagai and Oba) uses a static permittivity of 10 to 61 by axis. Each of three sites of O had its own search through the charges. The numbers here are for the site O2, on which the defect costs least in PBEsol at a charge of −2.", "The levels on the other sites are only for information, and are from r²SCAN's energies, counted from HSE06's valence-band top. On O3 it costs 3.68 eV less in mid-gap, and has (+6/+5) at 2.74 eV; (+5/+4) not settled; (+4/+3) not settled; (+3/+2) not settled; (+2/+1) not settled; (+1/0) not settled. On O1 it costs 4.04 eV less in mid-gap, and has (+6/+5) at 2.61 eV; (+5/+4) not settled; (+4/+3) not settled; (+3/+2) not settled; (+2/+1) not settled; (+1/0) not settled. So a lower state on another site may have been missed.", "Only the nearest neighbours are listed, so longer bonds may be left out.", "An element's sites are numbered in the order in which the structure lists them.", "Every value leaves out spin–orbit coupling, which in r²SCAN narrows the host's gap by 0.05 eV (2%).", "The host was relaxed with its symmetry kept. On a coarser k-mesh that both codes took, VASP's gap with the supercell's PAW files differs from our DFT code's in HSE06 by −0.182 eV (−5.9%), and in DD-RSH-CAM by −0.275 eV (−7.0%). The conduction-band bottom is set by our DFT code's gap, so depths below it from VASP's cells would change by as much against VASP's own.", "DD-RSH-CAM's share of exact exchange comes from the electronic permittivity in r²SCAN, and wasn't made self-consistent. Fitted to the screening in the random-phase approximation on r²SCAN's bands, its inverse range is 1.33 Å⁻¹.", "The search can miss a lower structure. In the quickest 59 settled defects of a random sample, twelve further random starting structures at each charge that they held lowered the least energy at some Fermi level by over 0.1 eV in 8, in r²SCAN's first supercell, and by up to 1.3 eV (26% of that gap). This record's search had no such random structures.", "To scale any error here, 0.1 eV is 3.2% of this crystal's gap in HSE06. The tests and other runs of ours that the methods' notes cite mostly used earlier builds of the programs."], "on r²SCAN": ["The band edges are HSE06's, by our DFT code, 3.1 eV apart, with the top placed by VASP. Aligned by the mean electrostatic potential, HSE06's valence-band top lies 0.67 eV below r²SCAN's, and its conduction-band bottom 0.33 eV above r²SCAN's, whose gap is 2.10 eV with the supercell's settings. Unless it is said below, a deep level stays put while those edges move, so its depth changes by that edge's shift.", "The defect's levels aren't settled, since at a charge of +4 and +2 a rearrangement reached the far half of the cell. Started from the same rearrangement, the perfect supercell gains nothing that matters in PBEsol, so the rearrangement is the defect's own, and reaches too far for this cell.", "The study goes on without counting those runs of the defect, so none of the numbers below is settled. As the Fermi level rises through the gap, the defect's charge goes from +4 to +3, then +2, then +1, then 0. (+4/+3) is shallow: no deeper state of its electron was found, and a hydrogen-like model with a calculated band mass of 0.77 free-electron masses binds it by roughly 0.2 eV. (+3/+2) isn't settled: at a charge of +2, a state that holds its electron may be missing. (+2/+1) isn't settled: at a charge of +2, a state that holds its electron may be missing. (+1/0) isn't settled: at a charge of +1, a further electron may well be held like the one before it, but this method can't show by how much. It isn't known whether the defect can turn negative.", "At a charge of +4, it has 3 O at 1.62 to 1.71 Å, where O had 1 W at 1.75 Å (of which 1 W is now 2.52 Å away), and lies 1.5 Å off the site.", "Formation energy, not settled: 0.46 eV with the Fermi level in mid-gap (−5.75 eV at the valence-band top and 6.30 eV or less at the conduction-band bottom), under the conditions of growth that favour the defect most, with chemical potentials, counted from the elements at 0 K, of −4.45 eV for Si and −2.30 eV for O, in equilibrium with solid W₉O₂₆ (structure by analogy) and solid SiO₂ from the Materials Project. Where the energy is below zero, the defect would form until it had moved the Fermi level.", "At a charge of +4, +2 and 0 at least one starting structure didn't settle, or moved atoms too far out for this cell, and is left out. The search stops at a charge of +4, though the defect may have more electrons to lose. So a level may be missing, and the formation energy too high where the Fermi level is low. Runs beyond it were made, but some didn't settle or moved atoms too far out for this cell.", "These further numbers aren't settled. Another state at a charge of +4 isn't counted, since a rearrangement reached the far half of the cell. If it is counted, then by r²SCAN's own states, at +4, +3 and +2, (+3/+2) lies 0.45 eV inside the conduction band, and the charge is +4 throughout the gap. A carrier in a wide orbital is counted from its band edge there, and moves with it from r²SCAN to HSE06. The energy of so spread an electron depends on the cell. At its one k-point, the perfect crystal's lowest empty level lies 0.38 eV above the conduction-band bottom. The formation energy in mid-gap is then −0.25 eV, under the conditions of growth that favour the defect most.", "The chemical potentials rest on energies at 0 K in r²SCAN, by our DFT code, of the elements, the host and any competing phases, each relaxed within its symmetry and searched for lower magnetic states in small cells. Those phases were picked from lists of known and predicted crystals by earlier calculations and learned potentials' estimates, so one may have been missed. Unmeasured cells that seem to be only the host with a little of the guest weren't counted.", "The potentials depend on a compound of which our lists have no measured structure. If it isn't really so stable, the defect would usually cost less."], "on HSE06": ["The defect's levels aren't settled, since at a charge of +4 and +2 a rearrangement reached the far half of the cell. Started from the same rearrangement, the perfect supercell gains nothing that matters in PBEsol, so the rearrangement is the defect's own, and reaches too far for this cell. The study goes on without counting those runs of the defect, so none of the numbers below is settled.", "Our DFT code then relaxed the perfect cell and five of the defect's structures in HSE06, on the same lattice. The perfect cell's atoms moved by up to 0.07 Å, which gained 0.30 eV, and the defect's structures were given the same moves beforehand. The valence-band top and the gap of 3.17 eV are HSE06's by our DFT code for the crystal's own cell, whose atoms were relaxed likewise, but on a k-mesh and with its symmetry kept. That widened the gap by 0.06 eV.", "At each structure's end our DFT code searched for a lower electronic state, with the net spin free. The atoms were held in that search, so it can miss a state that is lower only once they have moved. For the states that count it found none more than 0.03 eV lower.", "As the Fermi level rises through the gap, the defect's charge goes from +4 to +3, then +2, then +1, then 0. (+4/+3) lies 2.70 eV above the valence-band top and 0.46 eV below the conduction-band bottom. (+3/+2) isn't settled: at a charge of +2, a state that holds its electron may be missing. (+2/+1) isn't settled: at a charge of +2, a state that holds its electron may be missing. (+1/0) isn't settled: at a charge of +1, a further electron may well be held like the one before it, but this method can't show by how much. It isn't known whether the defect can turn negative.", "Counting from the valence-band top, the study from r²SCAN's energies, in HSE06's gap of 3.10 eV on r²SCAN's structure, has (+4/+3) shallow, about 0.2 eV from the conduction-band bottom by a hydrogen-like model; (+3/+2) not settled; (+2/+1) not settled; (+1/0) not settled.", "At a charge of +3, with one unpaired electron and 78% of the atoms' spin on six W, it has 3 O at 1.62 to 1.69 Å, where O had 1 W at 1.74 Å (of which 1 W is now 2.51 Å away), and lies 1.4 Å off the site. At a charge of +4, it has 3 O at 1.62 to 1.69 Å, where O had 1 W at 1.74 Å (of which 1 W is now 2.52 Å away), and lies 1.5 Å off the site.", "The defect's own relaxation in HSE06 gained 0.16 eV at +4, 0.31 eV at +3 and 0.09 eV at +2.", "At a charge of +3 the defect can capture a hole from the valence-band top, which frees 2.70 eV. Its luminescence isn't settled, since its levels aren't, so these numbers are only for information. The atoms then move, by 3.2 amu^½ Å in mass-weighted distance, and give 0.43 eV to phonons, so the emission peaks at 2.28 eV. Of that relaxation, 0.28 eV is the correction for the cell's size, mostly for the ions' polarisation beyond it. The motion and its forces are only those within the cell. By the forces that set off that motion, the phonons' mean energy is 61 meV, and so the Huang–Rhys factor is 7.0. That makes the band 0.38 eV wide at half its height in the cold, and 0.42 eV at 300 K. The two states' parabolas cross 3.0 eV up, which is the classical barrier to capture without light. Any error in HSE06's gap passes into these energies.", "At a charge of +4, +2 and 0 at least one starting structure didn't settle, or moved atoms too far out for this cell, and is left out. The search stops at a charge of +4, though the defect may have more electrons to lose. So a level may be missing where the Fermi level is low. Runs beyond it were made, but some didn't settle or moved atoms too far out for this cell.", "These further numbers aren't settled. Another state at a charge of +4 isn't counted, since a rearrangement reached the far half of the cell before the hybrid's own relaxation. If it is counted, then by HSE06's own states, at +4, +3 and +2, (+3/+2) lies 1.59 eV inside the conduction band, and the charge is +4 throughout the gap."], "on DD-RSH-CAM": ["The defect's levels aren't settled, since at a charge of +4 and +2 a rearrangement reached the far half of the cell. Started from the same rearrangement, the perfect supercell gains nothing that matters in PBEsol, so the rearrangement is the defect's own, and reaches too far for this cell. The study goes on without counting those runs of the defect, so none of the numbers below is settled.", "Our DFT code then relaxed the perfect cell and five of the defect's structures in DD-RSH-CAM, on the same lattice. The perfect cell's atoms moved by up to 0.16 Å, which gained 1.24 eV, and the defect's structures were given the same moves beforehand. The valence-band top and the gap of 3.86 eV are DD-RSH-CAM's by our DFT code for the crystal's own cell, whose atoms were relaxed likewise, but on a k-mesh and with its symmetry kept. That narrowed the gap by 0.04 eV. DD-RSH-CAM's share of exact exchange falls from 100% at short range to 19% at long range, which is the inverse of the crystal's electronic permittivity, and is half way between at 0.4 Å. Where a band edge is made of d levels whose shell isn't full, DD-RSH-CAM's gap can be far too wide: by 1 to 3 eV in the monoxides from MnO to NiO (Liu et al., 2020, J. Phys.: Condens. Matter 32, 015502). In our tests it is 0.7 eV too wide in TiO₂, whose shell is empty, and in LiCoO₂, whose cobalt has no moment, it is 6.5 eV where HSE06 gives 4.2.", "At each structure's end our DFT code searched for a lower electronic state, with the net spin free. The atoms were held in that search, so it can miss a state that is lower only once they have moved. For the states that count it found none more than 0.03 eV lower.", "As the Fermi level rises through the gap, the defect's charge goes from +4 to +3, then +2, then +1, then 0. (+4/+3) lies 3.15 eV above the valence-band top and 0.71 eV below the conduction-band bottom. (+3/+2) isn't settled: at a charge of +2, a state that holds its electron may be missing. (+2/+1) isn't settled: at a charge of +2, a state that holds its electron may be missing. (+1/0) isn't settled: at a charge of +1, a further electron may well be held like the one before it, but this method can't show by how much. It isn't known whether the defect can turn negative.", "Counting from the valence-band top, the study from r²SCAN's energies, in HSE06's gap of 3.1 eV, has (+4/+3) shallow, about 0.2 eV from the conduction-band bottom by a hydrogen-like model; (+3/+2) not settled; (+2/+1) not settled; (+1/0) not settled.", "At a charge of +3, with one unpaired electron and 77% of the atoms' spin on six W, it has 3 O at 1.61 to 1.67 Å, where O had 1 W at 1.72 Å (of which 1 W is now 2.52 Å away), and lies 1.4 Å off the site, and 2 O atoms have moved 0.6 to 0.8 Å towards the defect's site. At a charge of +4, it has 3 O at 1.61 to 1.68 Å, where O had 1 W at 1.72 Å (of which 1 W is now 2.52 Å away), and lies 1.4 Å off the site, and 3 O atoms have moved 0.6 to 0.7 Å off their sites.", "The defect's own relaxation in DD-RSH-CAM gained 0.66 eV at +4, 0.52 eV at +3 and 0.38 eV at +2.", "At a charge of +3 the defect can capture a hole from the valence-band top, which frees 3.15 eV. Its luminescence isn't settled, since its levels aren't, so these numbers are only for information. The atoms then move, by 3.4 amu^½ Å in mass-weighted distance, and give 0.43 eV to phonons, so the emission peaks at 2.72 eV. Of that relaxation, 0.27 eV is the correction for the cell's size, mostly for the ions' polarisation beyond it. The motion and its forces are only those within the cell. By the forces that set off that motion, the phonons' mean energy is 67 meV, and so the Huang–Rhys factor is 6.5. That makes the band 0.40 eV wide at half its height in the cold, and 0.43 eV at 300 K. The two states' parabolas cross 4.3 eV up, which is the classical barrier to capture without light. Any error in DD-RSH-CAM's gap passes into these energies.", "At a charge of +4, +2 and 0 at least one starting structure didn't settle, or moved atoms too far out for this cell, and is left out. The search stops at a charge of +4, though the defect may have more electrons to lose. So a level may be missing where the Fermi level is low. Runs beyond it were made, but some didn't settle or moved atoms too far out for this cell.", "These further numbers aren't settled. Another state at a charge of +4 isn't counted, since a rearrangement reached the far half of the cell before the hybrid's own relaxation. If it is counted, then by DD-RSH-CAM's own states, at +4, +3 and +2, (+4/+3) lies 0.09 eV below the conduction-band bottom, and (+3/+2) lies 1.56 eV inside the conduction band."]}, "run_times": ["HSE06 single point, with a search for lower states, in our DFT code, 2 runs (64 atoms): 117 to 390 s each on 8 vCPUs (AMD EPYC).", "HSE06 relaxation, with a search for lower states, in our DFT code, 6 runs (64 atoms): 168 to 1,205 s each on 8 vCPUs (AMD EPYC).", "HSE06 band edges of the host in our DFT code (16 atoms): 20 s on 16 vCPUs (AMD EPYC).", "HSE06 relaxation of the host's own cell in our DFT code (16 atoms): 77 s on 8 vCPUs (AMD EPYC).", "HSE06 band edges of the host in our DFT code (16 atoms): 58 s on 8 vCPUs (Intel Xeon).", "DD-RSH-CAM single point, with a search for lower states, in our DFT code, 2 runs (64 atoms): 231 to 540 s each on 8 vCPUs (AMD EPYC).", "DD-RSH-CAM relaxation, with a search for lower states, in our DFT code, 6 runs (64 atoms): 377 to 1,703 s each on 8 vCPUs (AMD EPYC, Intel Xeon).", "DD-RSH-CAM band edges of the host in our DFT code (16 atoms): 30 s on 16 vCPUs (AMD EPYC).", "DD-RSH-CAM relaxation of the host's own cell in our DFT code (16 atoms): 395 s on 8 vCPUs (Intel Xeon).", "DD-RSH-CAM band edges of the host in our DFT code (16 atoms): 154 s on 8 vCPUs (Intel Xeon)."]}